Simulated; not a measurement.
{"formula": "YB4", "space_group": "P4/mbm", "property": "relaxed structure and ground state", "method": {"name": "PBE", "program": "VASP 6.6.1", "in_general": "The crystal is relaxed with density functional theory in VASP, a plane-wave PAW code, using PBE, a GGA functional, with spin. DFT starts from a learned potential's guess (PET-MAD or PET-OMat) where that lies near the starting structure, and from the starting structure too where the guess goes far. A few collinear magnetic orders are tried wherever a moment survives, and the relaxation keeps the starting symmetry unless such an order lowers it. All this is at 0 K, for perfectly ordered crystals, without zero-point energy, spin–orbit coupling, a Hubbard U or long-range dispersion forces. VASP gives the energies, forces and stresses, and our own optimiser moves the atoms and the cell, with the stress corrected for the finite cutoff."}, "structure": {"cell": {"a": 7.102, "c": 4.022}, "sites": [["Y", "4g", 0.1814, 0.6814, 0], ["B", "4e", 0, 0, 0.203], ["B", "4h", 0.413, 0.913, 0.5], ["B", "8j", 0.0386, 0.1761, 0.5]], "relaxed_in": "PBE", "starting_structure": "a calculated one from the Materials Project", "before_relaxation": {"space_group": "P4/mbm", "cell": {"a": 7.104, "c": 4.019}, "sites": [["Y", "4g", 0.1823, 0.6823, 0], ["B", "4e", 0, 0, 0.203], ["B", "4h", 0.4128, 0.9128, 0.5], ["B", "8j", 0.0383, 0.1758, 0.5]]}}, "values": {"volume_Å3_per_atom": 10.14, "density_g_per_cm3": 4.33, "formation_energy_eV_per_atom": -0.601, "band_gap_eV": 0.0, "magnetic_order": "none"}, "notes_on_the_results": {"notes": ["Relaxed YB₄: space group P4/mbm, 20 atoms in the primitive cell, 10.14 Å³ per atom, 4.33 g/cm³", "Neighbours: Y has 18 B at 2.73 to 3.08 Å and 5 Y (1 at 3.64 and 4 at 3.68 Å). B1 has 5 B (1 at 1.63 and 4 at 1.75 Å) and 4 Y at 2.73 Å. B2 has 3 B (2 at 1.72 and 1 at 1.75 Å) and 6 Y (4 at 2.85 and 2 at 3.08 Å). B3 has 5 B (1 at 1.72, 2 at 1.75 and 2 at 1.81 Å) and 4 Y (2 at 2.74 and 2 at 2.83 Å).", "Formation energy: −0.601 eV per atom, from hcp Y (space group P6_3/mmc) and α-rhombohedral B (space group R-3m).", "Magnetism: no moments survive from a start with parallel spins.", "Band gap (PBE): none, so it is a metal. Its electrons could fill whole bands, but these overlap the next by at least 0.77 eV. The density of states at the Fermi level, averaged over about 0.1 eV, is 0.11 per eV per atom."]}, "run_times": {"this_calculation": ["VASP, PBE single point, 2 runs (20 atoms): 35 s (24 k-points, spin-polarised, light settings) and 44 s (216 k-points) on 32 vCPUs.", "The learned potential PET-OMat, finite-difference Hessian to precondition DFT's relaxation, 2 runs (20 atoms): 9 to 10 s each on 4 vCPUs (Intel Xeon).", "VASP, PBE relaxation, 2 runs (20 atoms): 91 s (216 k-points, 2 steps) and 2.5 min (90 k-points, 4 steps) on 32 vCPUs (AMD EPYC).", "VASP, PBE single point with band energies (20 atoms, 216 k-points, bands at 69 k-points): 95 s on 32 vCPUs (AMD EPYC).", "Together these used 3.7 vCPU-hours."]}}